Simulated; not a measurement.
{"material": "amorphous Zn₆₈In₁₄Ga₉Sn₉ oxide", "family": "amorphous oxide semiconductors", "design": {"base": "Zn", "second": "Sn", "second_percent": 9, "third": "Ga", "third_percent": 9, "fourth": "In", "fourth_percent": 14}, "nominal_atomic_percent": {"Ga": 4.08, "In": 6.35, "O": 54.65, "Sn": 4.08, "Zn": 30.84}, "method": "One cell of this glass, which learned potentials quenched from the melt and DFT then relaxed. One cell's values scatter about the glass's. Springs kept the hot anions from pairing. So fast a quench leaves more disorder than a real glass has, and the composition may really crystallise or unmix. VASP then calculated the cells in r²SCAN+rVV10 at one k-point, without spin. A cell counts as relaxed if no force is over 0.15 eV/Å. A learned potential proposes how the ions follow a strain or a field, and directions in which it slides are pinned. That can leave one cell's modulus a fifth too high. The moduli are Voigt's averages, an upper bound. Neighbours are counted within 1.32 times the cation's usual distance to its three nearest anions, and their means are over the cations. The mean bond length averages each kind of bond's median. The formation energy is from the elements' crystals and molecules, whose runs had their own cutoff and k-meshes, with no correction. The electrons' responses are plain r²SCAN's. ε∞ is from our DFT code, by perturbation theory on a 3×3×3 mesh, with the cells as VASP had relaxed them. The ions' part of κ is VASP's, with Born charges from a finite field at one k-point. The spectrum is VASP's, of independent electrons on a 3×3×3 mesh, with the empty bands raised by HSE06's shift. Tauc's line is fitted where α is 30,000 to 200,000 per cm, and no gap is given where it ends well below the cells' lowest transitions. The index is at 633 nm, from our DFT code's ε∞, with that spectrum's dispersion.", "check_against_measurements": {"summary": "Against measurements on dense films and bulk glasses of oxides and oxynitrides, this method's mean error, and its root-mean-square error in a change, were: density 1% low and 5% (45 cases); Young's modulus 18% low and 21% (29 cases); index 1% high and 3% (34 cases); dielectric constant κ 3% low and 37% (76 cases); Tauc gap 13% low and 23% (31 cases, and 1 with no value). Over amorphous materials of all sorts, they were 1% high and 2% for 50 bond lengths, and 1% high and 13% for 53 coordination numbers. No formation energy or thermal conductivity was compared. Those cases had ε∞ from VASP's finite field at one k-point, so the index and κ with our DFT code's ε∞ haven't been compared with measurements.", "properties": {"density": {"bar": "met", "least_change_taken_as_resolved": "12%"}, "Young's modulus": {"bar": "missed, with an error in a change of 21% (23% among films), against a bar of 11% and 64% for predicting no change", "least_change_taken_as_resolved": "26%"}, "refractive index": {"bar": "missed, with an error in a change of 4.1% among films, against a bar of 3.5% and 19% for predicting no change", "least_change_taken_as_resolved": "7%"}, "dielectric constant κ": {"bar": "missed, with an error in a change of 37% (45% among films), against a bar of 15% and 90% for predicting no change", "least_change_taken_as_resolved": "57%"}, "mean bond length": {"bar": "missed, with an error in a change of 2.7% among films, against a bar of 2% and 22% for predicting no change", "least_change_taken_as_resolved": "4%"}, "mean coordination number": {"bar": "missed, with an error in a change of 13% (15% among films), against a bar of 10% and 69% for predicting no change", "least_change_taken_as_resolved": "17%"}}}, "atoms_in_the_cell": {"Ga": 4, "In": 6, "O": 53, "Sn": 4, "Zn": 30}, "density_g_per_cm3": 5.902, "youngs_modulus_gpa": 103.833, "mean_coordination": 4.477, "mean_bond_length_angstrom": 2.014, "formation_energy_ev_per_atom": -1.649, "static_dielectric_constant": 13.972, "refractive_index": 2.162, "bulk_modulus_gpa": 114.294, "shear_modulus_gpa": 38.497, "electronic_dielectric_constant": 4.344, "hse06_gap_between_levels_at_gamma_ev": 2.24, "failures": [], "structure_from_the_learned_potential": {"cubic_cell_side_angstrom": 10.636, "positions_angstrom": {"Ga": [[0.059, 2.811, 8.625], [0.829, 5.853, 7.979], [1.439, 8.939, 5.844], [3.57, 3.551, 3.505]], "In": [[8.397, 9.062, 1.769], [5.286, 8.032, 1.021], [6.075, 4.496, 1.394], [9.565, 8.141, 8.934], [10.506, 1.755, 5.57], [3.33, 6.427, 5.552]], "O": [[1.105, 10.609, 4.898], [10.111, 5.84, 4.245], [5.093, 3.204, 4.396], [8.153, 0.111, 0.62], [0.945, 1.5, 7.653], [8.998, 7.74, 0.296], [4.371, 1.658, 0.8], [1.36, 4.144, 8.485], [6.629, 4.755, 7.831], [3.453, 1.218, 6.375], [2.093, 9.673, 1.722], [7.365, 2.809, 1.439], [9.869, 8.823, 3.152], [8.667, 0.876, 5.882], [7.045, 0.831, 3.243], [3.615, 2.389, 8.95], [0.188, 9.549, 10.013], [10.183, 2.205, 10.216], [7.224, 1.792, 9.205], [0.187, 9.012, 7.163], [2.621, 9.901, 9.333], [1.197, 6.872, 1.452], [5.303, 7.282, 7.997], [10.471, 1.011, 2.042], [7.585, 5.56, 2.58], [1.606, 4.056, 1.01], [2.619, 5.099, 3.97], [3.868, 4.508, 6.732], [3.124, 8.438, 6.621], [6.647, 8.46, 2.735], [5.173, 10.3, 8.422], [1.84, 7.9, 4.358], [9.612, 6.312, 7.693], [0.86, 6.904, 9.489], [9.141, 4.791, 10.213], [9.959, 2.938, 3.692], [5.466, 6.276, 5.24], [4.069, 7.214, 2.452], [4.088, 10.34, 3.577], [8.045, 9.317, 8.199], [6.085, 2.283, 6.726], [6.162, 9.716, 5.792], [5.14, 4.182, 10.117], [7.935, 7.746, 5.451], [7.57, 3.893, 5.138], [1.443, 3.108, 5.649], [4.119, 4.318, 1.916], [3.591, 7.672, 10.21], [6.345, 6.403, 0.27], [1.392, 6.176, 6.326], [2.497, 2.084, 3.116], [5.6, 9.957, 0.372], [9.377, 3.265, 7.445]], "Sn": [[3.987, 8.677, 8.436], [1.743, 8.401, 0.133], [5.792, 4.313, 6.006], [2.694, 2.866, 7.237]], "Zn": [[0.918, 4.765, 4.916], [3.175, 8.686, 3.199], [0.401, 5.33, 0.192], [3.345, 0.603, 1.959], [8.184, 9.672, 6.255], [0.563, 10.185, 3.032], [0.791, 2.735, 2.199], [8.713, 1.713, 2.613], [2.782, 5.797, 2.044], [2.877, 0.871, 4.65], [5.194, 0.509, 6.656], [4.1, 0.619, 9.808], [8.242, 6.094, 0.732], [8.482, 4.819, 8.254], [8.738, 4.48, 3.74], [5.639, 2.876, 8.779], [9.447, 6.703, 5.819], [6.282, 7.823, 6.479], [7.012, 10.36, 9.503], [0.312, 7.247, 3.17], [6.279, 1.026, 1.319], [8.373, 2.855, 10.43], [5.585, 5.807, 9.174], [10.052, 0.434, 0.236], [3.406, 3.395, 0.181], [6.872, 6.889, 3.882], [6.83, 2.115, 4.645], [0.997, 10.373, 8.337], [5.981, 9.929, 3.89], [7.936, 1.936, 7.371]]}}, "structure_relaxed_by_dft": {"cubic_cell_side_angstrom": 10.615, "positions_angstrom": {"Ga": [[0.059, 2.812, 8.629], [0.829, 5.851, 7.957], [1.429, 8.921, 5.836], [3.562, 3.537, 3.493]], "In": [[8.377, 9.062, 1.784], [5.272, 8.002, 1.024], [6.067, 4.477, 1.396], [9.538, 8.13, 8.913], [10.482, 1.751, 5.56], [3.318, 6.416, 5.528]], "O": [[1.095, 10.594, 4.907], [10.085, 5.825, 4.217], [5.084, 3.173, 4.393], [8.131, 0.12, 0.622], [0.926, 1.498, 7.637], [8.978, 7.746, 0.299], [4.384, 1.668, 0.805], [1.366, 4.143, 8.461], [6.615, 4.766, 7.803], [3.439, 1.213, 6.375], [2.094, 9.653, 1.708], [7.363, 2.806, 1.452], [9.844, 8.813, 3.166], [8.633, 0.883, 5.852], [7.042, 0.811, 3.235], [3.583, 2.382, 8.946], [0.181, 9.533, 9.989], [10.185, 2.216, 10.236], [7.223, 1.783, 9.195], [0.16, 8.984, 7.147], [2.616, 9.877, 9.318], [1.183, 6.862, 1.443], [5.309, 7.275, 7.994], [10.457, 0.995, 2.044], [7.572, 5.54, 2.569], [1.602, 4.056, 1.001], [2.611, 5.09, 3.96], [3.853, 4.509, 6.717], [3.105, 8.401, 6.625], [6.63, 8.432, 2.725], [5.165, 10.29, 8.409], [1.832, 7.888, 4.344], [9.592, 6.311, 7.682], [0.869, 6.907, 9.466], [9.129, 4.786, 10.187], [9.947, 2.927, 3.687], [5.452, 6.258, 5.219], [4.063, 7.193, 2.466], [4.078, 10.33, 3.573], [8.017, 9.3, 8.184], [6.062, 2.287, 6.742], [6.138, 9.682, 5.782], [5.147, 4.156, 10.097], [7.935, 7.73, 5.437], [7.555, 3.874, 5.134], [1.449, 3.093, 5.622], [4.112, 4.316, 1.908], [3.587, 7.641, 10.193], [6.33, 6.382, 0.274], [1.365, 6.172, 6.289], [2.486, 2.072, 3.093], [5.578, 9.927, 0.374], [9.365, 3.258, 7.424]], "Sn": [[3.989, 8.661, 8.425], [1.74, 8.384, 0.125], [5.777, 4.302, 5.994], [2.684, 2.868, 7.222]], "Zn": [[0.904, 4.744, 4.886], [3.172, 8.676, 3.197], [0.403, 5.335, 0.185], [3.338, 0.602, 1.942], [8.162, 9.655, 6.236], [0.582, 10.158, 3.038], [0.785, 2.729, 2.177], [8.703, 1.702, 2.605], [2.768, 5.786, 2.038], [2.869, 0.885, 4.641], [5.185, 0.506, 6.638], [4.093, 0.619, 9.8], [8.233, 6.091, 0.731], [8.46, 4.822, 8.218], [8.719, 4.462, 3.731], [5.626, 2.854, 8.757], [9.482, 6.728, 5.8], [6.282, 7.787, 6.465], [6.992, 10.334, 9.49], [0.306, 7.231, 3.156], [6.271, 1.026, 1.312], [8.359, 2.862, 10.414], [5.563, 5.788, 9.156], [10.039, 0.432, 0.236], [3.389, 3.394, 0.166], [6.871, 6.867, 3.876], [6.838, 2.09, 4.643], [0.996, 10.356, 8.32], [5.967, 9.895, 3.882], [7.921, 1.931, 7.361]]}}, "run_times": ["r²SCAN response to a field in our DFT code, 4 runs (97 atoms): 25 to 33 s each on one H100."]}